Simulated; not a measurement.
{"formula": "Mg3Ga2Se6", "space_group": "R3", "property": "Seebeck coefficient against doping and temperature", "of": {"carriers": "electrons"}, "method": {"name": "Boltzmann equation at a constant relaxation time, on r²SCAN's bands with spin–orbit coupling and without rVV10", "program": "The DFT code and BoltzTraP2 26.3.1", "known_error": "In our only tests with gaps over 1 eV in r²SCAN, on three oxides and TiCoSb, whose gaps reach 2.2 eV, it fell short of all 14 measured coefficients, typically by a third."}, "notes": ["BoltzTraP2 interpolated the bands from 101 k-points that symmetry leaves distinct, and misses further points near the edges by about 1 meV.", "Each mass is that of one parabolic band with as many electrons and the same conductivity or Seebeck coefficient.", "The values without an axis are for grains of all orientations side by side.", "While one sign of carrier conducts, the coefficient depends on how the relaxation time changes with energy, and not on its length. The second set of values has scattering in proportion to the density of states, which in doped crystals missed measurements by more, nearly always falling short, and sometimes had the wrong sign.", "The highest power factor is sought among the dopings of 10¹⁷ to 10²¹ per cm³ that give the coefficient the carriers' own sign, and leave the Fermi level within 0.5 eV of the gap.", "Doping only moves the Fermi level in the static crystal's bands, which is crude at 10²¹ per cm³. Phonon drag and polarons are left out, and whether the crystal can be so doped or so heated isn't calculated.", "The remaining notes are on the crystal's structure and ground state.", "The gap in r²SCAN+rVV10 is typically 20 to 30% too narrow, by our tests."], "caution": "Some of these results are doubtful; see the notes after them.", "values": {"net_doping_per_cm3": [1e+18, 1e+19, 1e+20, 1e+21], "seebeck_coefficient_microvolt_per_K": {"300 K": [-323, -144, -41, null], "600 K": [-416, -225, -80, null], "900 K": [-473, -280, -116, null]}, "seebeck_coefficient_with_scattering_by_density_of_states_microvolt_per_K": {"300 K": [-269, -100, -13, null], "600 K": [-357, -169, -32, null], "900 K": [-409, -216, -54, null]}, "seebeck_coefficient_by_axis_microvolt_per_K": {"a": {"300 K": [-323, -145, -41, null], "600 K": [-417, -226, -80, null], "900 K": [-474, -280, -116, null]}, "c": {"300 K": [-322, -143, -40, null], "600 K": [-414, -223, -79, null], "900 K": [-472, -278, -116, null]}}, "conductivity_over_relaxation_time_1e18_per_ohm_m_s": {"300 K": [0.1, 0.96, 7.5, null], "600 K": [0.091, 0.88, 7.1, null], "900 K": [0.081, 0.79, 6.6, null]}, "conductivity_over_relaxation_time_by_axis_1e18_per_ohm_m_s": {"a": {"300 K": [0.1, 0.99, 7.8, null], "600 K": [0.094, 0.91, 7.4, null], "900 K": [0.084, 0.82, 6.9, null]}, "c": {"300 K": [0.095, 0.91, 6.8, null], "600 K": [0.085, 0.82, 6.5, null], "900 K": [0.075, 0.74, 6.0, null]}}, "fermi_level_above_the_conduction_band_bottom_eV": {"300 K": [-0.03, 0.05, 0.25, null], "600 K": [-0.12, 0.01, 0.24, null], "900 K": [-0.24, -0.05, 0.21, null]}, "conductivity_mass_in_electron_masses": {"300 K": [0.28, 0.29, 0.38, null], "600 K": [0.31, 0.32, 0.4, null], "900 K": [0.35, 0.35, 0.43, null]}, "seebeck_mass_in_electron_masses": {"300 K": [0.26, 0.27, 0.29, null], "600 K": [0.27, 0.28, 0.3, null], "900 K": [0.29, 0.29, 0.31, null]}, "highest_power_factor_over_relaxation_time_1e10_W_per_m_K2_s": {"300 K": 2.0, "600 K": 5.3, "900 K": 9.1}, "doping_at_that_power_factor_per_cm3": {"300 K": 1e+19, "600 K": 3e+19, "900 K": 6e+19}, "seebeck_coefficient_at_that_power_factor_microvolt_per_K": {"300 K": -134, "600 K": -140, "900 K": -145}, "gap_of_these_bands_eV": 1.82}, "structure": {"cell": {"a": 7.1, "c": 19.692}, "sites": [["Mg", "9b", 0.0051, 0.3132, 0], ["Ga", "3a", 0, 0, 0.1685], ["Ga", "3a", 0, 0, 0.5043], ["Se", "3a", 0, 0, 0.2913], ["Se", "3a", 0, 0, 0.628], ["Se", "3a", 0, 0, 0.9449], ["Se", "9b", 0.0167, 0.3346, 0.1316]], "relaxed_in": "r²SCAN+rVV10", "starting_structure": "a calculated one, made by putting other elements into a structure from the Materials Project or the Crystallography Open Database and relaxing it with the learned potential PET-OMat"}, "ground_state": {"method": "r²SCAN+rVV10", "program": "dft", "energy_above_hull_meV_per_atom": 55, "magnetic_order": "none"}, "notes_on_the_results": {"notes": ["The bands have a gap of 1.82 eV, against a gap of 1.86 eV without spin–orbit coupling.", "Within 0.3 eV of their bottom, the conduction bands have minima at Γ (one valley).", "A null Seebeck coefficient at one doping is where the Fermi level would lie over 0.5 eV beyond the gap, which wasn't calculated."]}, "run_times": {"this_property": ["r²SCAN single point, 2 runs (11 atoms): 15 s (50 k-points) and 32 s (162 k-points) on 4 vCPUs (AMD EPYC).", "r²SCAN single point with band energies, 2 runs (11 atoms, 50 k-points): 17 s (bands at 18 k-points) and 24 s (bands at 41 k-points) on 4 vCPUs (AMD EPYC).", "r²SCAN+SOC single point with band energies, 3 runs (11 atoms, 50 k-points): from 16 s (bands at 30 k-points) to 33 s (bands at 76 k-points) on 16 vCPUs (AMD EPYC), summing to 65 s.", "BoltzTraP2, band interpolation and Boltzmann transport (11 atoms, 14 bands, 101 irreducible k-points): 7 s on 4 vCPUs (AMD EPYC).", "BoltzTraP2, band interpolation and search for valleys (11 atoms, 14 bands, 101 irreducible k-points): 3 s on 4 vCPUs (AMD EPYC).", "Together these used 24 vCPU-minutes."]}}